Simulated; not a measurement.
{"formula": "TlHgRhF6", "space_group": "P312", "property": "effective masses", "method": {"name": "r²SCAN without spin–orbit coupling or phonons, as the bare bands' conductivity masses, averaged over each edge's carriers at 300 K", "program": "The DFT code and BoltzTraP2 26.3.1"}, "notes": ["A carrier's mass is the harmonic mean over directions.", "The distance to the next band is the least at one k-point, among the states within 0.1 eV of the edge.", "Spin–orbit coupling on its heavy atoms can change the masses markedly.", "Coordinates of k are in the reciprocal axes of the conventional cell.", "The remaining notes are on the crystal's structure and ground state.", "In our tests on compounds of Rh, Ir, Pd, Pt or Au with oxygen or a halogen, the gap in r²SCAN was typically 30 to 50% narrower than HSE06's, which may itself be too wide.", "With spin–orbit coupling a gap in r²SCAN is usually too narrow, so it needn't be nearer the real one than the gap without."], "caution": "Some of these results are doubtful; see the notes after them.", "values": {"electron_mass_mₑ": 2.1, "electron_masses_by_direction_mₑ": {"in the ab plane": 2.5, "along c": 1.7}, "electron_density_of_states_mass_mₑ": 3.8, "effective_density_of_conduction_states_at_300_K_per_cm3": 1.8e+20, "conduction_bottom_at": "near k = (0.67, −0.33, 0.27)", "distance_to_the_next_conduction_band_eV": 0.67, "hole_mass_mₑ": 4.1, "hole_masses_by_direction_mₑ": {"in the ab plane": 4.5, "along c": 3.5}, "hole_density_of_states_mass_mₑ": 5.5, "effective_density_of_valence_states_at_300_K_per_cm3": 3.2e+20, "valence_top_at": "near k = (0.33, 0.33, 0.22)", "distance_to_the_next_valence_band_eV": 0.05}, "structure": {"cell": {"a": 5.845, "c": 5.591}, "sites": [["Tl", "1a", 0, 0, 0], ["Hg", "1d", "1/3", "2/3", 0.5], ["Rh", "1f", "2/3", "1/3", 0.5], ["F", "6l", 0.3884, 0.0447, 0.6932]], "relaxed_in": "r²SCAN", "starting_structure": "a calculated one from the Alexandria database"}, "ground_state": {"method": "r²SCAN", "program": "dft", "energy_above_hull_meV_per_atom": 18, "magnetic_order": "none"}, "notes_on_the_results": {"notes": ["HSE06 puts the conduction bottom at A, so the electrons' masses may differ from these."], "on_the_method": {"known_error": "We have no test on bands as narrow as its holes', whose masses depend strongly on the functional, and whose real carriers often hop as small polarons."}}, "run_times": {"this_property": ["r²SCAN single point with band energies, 3 runs (9 atoms, 4×4×4 k-mesh): from 8 s (bands at 10 k-points) to 14 s (bands at 52 k-points) on 4 vCPUs (Intel Xeon), summing to 32 s.", "r²SCAN single point with band energies, 3 runs (9 atoms, 4×4×4 k-mesh): from 6 s (bands at 207 k-points) to 32 s (bands at 320 k-points) on 16 vCPUs, summing to 51 s.", "BoltzTraP2, band interpolation and Boltzmann transport (9 atoms, 4 bands, 229 irreducible k-points): 7 s on 4 vCPUs (AMD EPYC).", "Together these used 16 vCPU-minutes."]}}